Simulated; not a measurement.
{"formula": "Lu2V2O7", "space_group": "Fd-3m", "property": "magnetic ground state among collinear orders", "method": {"name": "r²SCAN", "program": "dft", "known_error": "On oxides and halides that come out as metals without a U in our tests, it told rightly whether a magnet has a net moment or is an antiferromagnet in 25 of 44, and gave moments to 32 of 38 that have no magnetic order."}, "notes": ["The moments are spins alone, and a site's is that within a sphere whose radius is about 0.4 of its atom's shortest bond.", "The polarisation is averaged over about 0.1 eV.", "Without a U, r²SCAN can turn an insulating oxide or halide with moments into a metal.", "r²SCAN can give a metal moments that are too large, or that the real one lacks, and can choose the wrong order."], "caution": "Some of these results are doubtful; see the notes after them.", "structure": {"origin_choice": 2, "cell": {"a": 9.899}, "sites": [["Lu", "16c", 0, 0, 0], ["V", "16d", 0.5, 0.5, 0.5], ["O", "8a", 0.125, 0.125, 0.125], ["O", "48f", 0.418, 0.125, 0.125]], "relaxed_in": "r²SCAN", "starting_structure": "a calculated one from the Materials Project"}, "values": {"magnetic_order": "ferromagnetic", "kind_of_order_is_decided_in_this_method": true, "net_moment_μB_per_formula_unit": 2.0, "magnetisation_T": 0.19, "site_moments_μB": {"V": 0.83}, "spin_polarisation_at_fermi_level_percent": 100, "whole_band_gap_of_the_insulating_spin_eV": 2.55, "list_of_orders": [{"order": "parallel spins", "energy_meV_per_magnetic_atom": 0}, {"order": "spins opposed in 1/3 of the V–V pairs at 3.50 Å and 2/3 at 6.06 Å", "energy_meV_per_magnetic_atom": 9.6}, {"order": "spins opposed in 2/3 of the V–V pairs at 3.50 Å and 2/3 at 6.06 Å", "energy_meV_per_magnetic_atom": 16.3}, {"order": "spins opposed in 2/3 of the V–V pairs at 3.50 Å and 1/3 at 6.06 Å", "energy_meV_per_magnetic_atom": 17.2}]}, "measured": ["The measured magnetic order is ferromagnetic, at 5 K, by magnetisation measurements, on a polycrystal (Knoke et al., arXiv:cond-mat/0610680, 2006).", "The measured net moment is 1.94 μB per formula unit, at 5 K, by magnetisation measurements, on a polycrystal (Knoke et al., arXiv:cond-mat/0610680, 2006).", "A real order can be non-collinear, or repeat over a longer distance than any of the few arrangements that are calculated.", "A measured moment includes the orbital part, which a calculation without spin–orbit coupling leaves out.", "Measured: net moment 0.176 μB/atom (at 5 K, by magnetisation measurements, on a polycrystal).", "Measured: ordered moment 0.97 μB (powder, for V, 5 K, SQUID saturation moment per V).", "Measured: ordered moment 0.95 μB (powder, for V, 5 K, SQUID saturation moment per V).", "Measured: saturation moment per atom 0.169 μB (pyrochlore, 4.2 K)."], "ground_state": {"method": "r²SCAN", "program": "dft", "energy_above_hull_meV_per_atom": 45}, "notes_on_the_results": {"notes": ["By their coarse meshes of k-points, the list's energies can be several meV off.", "Learned potentials relaxed some other structures of this formula and put them higher, and DFT didn't calculate them, so one may still be lower.", "This is the lowest state found from five collinear starts. The list's distances and energies, per V, are from rougher runs with fewer k-points, on the structure relaxed from parallel spins. With the full k-points, and relaxed only where that promised a gain, the best other state lies 9.4 meV per V higher. The list leaves out the state without moments, which lies at +511.", "The V ions lie on a symmetry axis and, by a rough count from the net moment, may have their d level partly filled, and no run started from a Jahn–Teller distortion that alternates from ion to ion. So r²SCAN could have missed a gap that needs such a distortion, or an order of the orbitals or charges.", "It is a half-metal, with its gap in the minority spin."]}}